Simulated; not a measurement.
{"formula": "LiNb3O8", "space_group": "P2_1/c", "property": "phonon spectrum", "method": {"name": "harmonic phonons by finite displacements in r²SCAN", "program": "The DFT code for the forces and phonopy 4.13 for the interpolation, with our own scripts for the force constants and sums", "known_error": "In our tests of r²SCAN on insulators without moments, the highest optical frequency at Γ, without any longitudinal shift, was typically 1.3% from the measured one (91 crystals) and the entropy at 298 K 1.2% (62), with nine in ten within about 6 and 4%, but one soft polar mode was 30% too low."}, "notes": ["The force constants are from frozen waves at 12 distinct wavevectors, on a superlattice that is at least 14 Å across.", "The LO–TO splitting is from Born charges and ε∞ found by perturbation theory with r²SCAN.", "The optical frequencies at Γ are without the shift of the longitudinal modes.", "The sums over the modes are given whether or not the crystal survives to each temperature, and leave out anharmonicity and thermal expansion.", "An instability between the calculated wavevectors could be missed, as could a weak one to a uniform strain.", "The Debye temperature is that of a Debye spectrum with the same mean frequency, and can lie far from the usual one, which rests on the sound waves.", "The dispersion's lines are in the reciprocal axes of the conventional cell, and run from Γ up to the wave that doubles the primitive cell. A point with * is interpolated, which is least sure for the lowest branches, and can make a real mode imaginary. At ζ = 0 the longitudinal modes have their shift for that direction. Only the lowest and the highest modes are listed, and … stands for the rest.", "Wavevectors q are in the reciprocal axes of the conventional cell.", "The remaining notes are on the crystal's structure and ground state.", "In a wide-gap oxide of Ti, V, Nb, Ta, Mo or W, the gap in r²SCAN is typically 0 to 15% below the measured edge of absorption, by our tests."], "values": {"has_imaginary_modes": false, "highest_frequency_cm-1": 912, "optical_frequencies_at_gamma_cm-1": [61, 63, 74, 80, 82, 97, 115, 127, 129, 133, 138, 144, 149, 155, 156, 162, 171, 172, 173, 175, 183, 185, 189, 195, 197, 199, 203, 203, 204, 206, 208, 210, 210, 211, 219, 221, 223, 225, 226, 227, 231, 235, 238, 242, 247, 247, 249, 250, 255, 257, 261, 267, 269, 270, 273, 274, 282, 286, 289, 300, 302, 302, 305, 311, 315, 323, 324, 328, 332, 332, 332, 335, 337, 339, 344, 356, 357, 358, 367, 372, 381, 383, 385, 392, 402, 402, 406, 408, 411, 412, 418, 420, 429, 432, 438, 440, 444, 450, 461, 462, 471, 473, 486, 487, 489, 508, 509, 524, 526, 534, 536, 546, 552, 565, 570, 571, 609, 619, 620, 623, 628, 635, 637, 638, 648, 667, 671, 681, 706, 713, 805, 812, 820, 821, 844, 846, 860, 889, 891, 900, 902], "highest_longitudinal_frequency_at_gamma_cm-1": 910, "frequencies_at_zone_boundary_cm-1": {"q = (0, 0, 1/2)": [36, 36, 39, 39, 64, 64, 86, 86, 97, 97, 125, 125, 141, 141, 147, 147, 158, 158, 166, 166, 173, 173, 179, 179, 192, 192, 194, 194, 199, 199, 203, 203, 208, 208, 214, 214, 214, 214, 218, 218, 227, 227, 228, 228, 242, 242, 248, 248, 250, 250, 252, 252, 262, 262, 271, 271, 273, 273, 282, 282, 288, 288, 299, 299, 307, 307, 317, 317, 321, 321, 332, 332, 334, 334, 341, 341, 345, 345, 358, 358, 362, 362, 374, 374, 387, 387, 396, 396, 402, 402, 411, 411, 416, 416, 422, 422, 441, 441, 444, 444, 459, 459, 474, 474, 477, 477, 489, 489, 517, 517, 518, 518, 535, 535, 552, 552, 568, 568, 610, 610, 621, 621, 628, 628, 637, 637, 659, 659, 674, 674, 710, 710, 807, 807, 818, 818, 843, 843, 861, 861, 890, 890, 902, 902], "q = (1/2, 0, 0)": [57, 73, 74, 77, 78, 80, 87, 101, 111, 118, 125, 125, 131, 137, 138, 141, 145, 149, 160, 161, 169, 170, 179, 182, 187, 191, 194, 196, 202, 203, 205, 206, 208, 208, 209, 211, 220, 220, 221, 224, 226, 228, 231, 235, 239, 241, 246, 247, 248, 253, 254, 258, 261, 264, 267, 268, 269, 270, 276, 282, 284, 286, 293, 300, 309, 310, 318, 318, 324, 326, 331, 331, 333, 334, 334, 337, 350, 351, 360, 361, 369, 371, 378, 378, 382, 384, 385, 392, 395, 404, 405, 410, 416, 418, 423, 427, 437, 443, 447, 449, 454, 462, 473, 483, 484, 486, 491, 493, 500, 521, 522, 528, 543, 546, 556, 558, 561, 563, 608, 613, 622, 624, 628, 636, 643, 651, 662, 667, 676, 677, 687, 693, 800, 800, 815, 824, 840, 846, 856, 858, 895, 895, 907, 912], "q = (1/2, 0, 1/2)": [66, 66, 74, 74, 77, 77, 98, 98, 111, 111, 123, 123, 133, 133, 140, 140, 155, 155, 160, 160, 162, 162, 183, 183, 187, 187, 194, 194, 203, 203, 205, 205, 211, 211, 214, 214, 217, 217, 221, 221, 229, 229, 236, 236, 242, 242, 243, 243, 247, 247, 256, 256, 262, 262, 264, 264, 271, 271, 279, 279, 286, 286, 297, 297, 315, 315, 318, 318, 323, 323, 325, 325, 333, 333, 338, 338, 350, 350, 358, 358, 369, 369, 380, 380, 383, 383, 388, 388, 400, 400, 409, 409, 418, 418, 422, 422, 441, 441, 446, 446, 460, 460, 476, 476, 486, 486, 493, 493, 505, 505, 526, 526, 547, 547, 558, 558, 562, 562, 614, 614, 622, 622, 636, 636, 642, 642, 665, 665, 676, 676, 690, 690, 800, 800, 820, 820, 842, 842, 858, 858, 895, 895, 909, 909], "q = (1/2, 1/2, 1/2)": [76, 76, 79, 79, 105, 105, 108, 108, 118, 118, 127, 127, 140, 140, 145, 145, 158, 158, 170, 170, 174, 174, 175, 175, 186, 186, 194, 194, 198, 198, 201, 201, 207, 207, 209, 209, 219, 219, 229, 229, 232, 232, 239, 239, 245, 245, 246, 246, 254, 254, 255, 255, 261, 261, 262, 262, 272, 272, 273, 273, 301, 301, 303, 303, 305, 305, 315, 315, 321, 321, 323, 323, 339, 339, 342, 342, 348, 348, 350, 350, 364, 364, 369, 369, 382, 382, 385, 385, 398, 398, 405, 405, 412, 412, 414, 414, 428, 428, 435, 435, 458, 458, 463, 463, 482, 482, 484, 484, 493, 493, 496, 496, 563, 563, 569, 569, 585, 585, 589, 589, 607, 607, 616, 616, 645, 645, 652, 652, 699, 699, 714, 714, 811, 811, 822, 822, 836, 836, 838, 838, 890, 890, 891, 891], "q = (1/2, 1/2, 0)": [76, 76, 77, 77, 105, 105, 107, 107, 115, 115, 132, 132, 135, 135, 148, 148, 161, 161, 169, 169, 174, 174, 175, 175, 189, 189, 191, 191, 198, 198, 201, 201, 202, 202, 214, 214, 220, 220, 225, 225, 231, 231, 239, 239, 243, 243, 248, 248, 252, 252, 258, 258, 261, 261, 264, 264, 267, 267, 276, 276, 295, 295, 301, 301, 309, 309, 316, 316, 319, 319, 331, 331, 336, 336, 339, 339, 344, 344, 356, 356, 359, 359, 372, 372, 378, 378, 388, 388, 397, 397, 406, 406, 411, 411, 416, 416, 427, 427, 437, 437, 456, 456, 462, 462, 480, 480, 488, 488, 491, 491, 498, 498, 561, 561, 570, 570, 586, 586, 592, 592, 602, 602, 618, 618, 647, 647, 651, 651, 698, 698, 715, 715, 811, 811, 823, 823, 833, 833, 840, 840, 890, 890, 892, 892], "q = (0, 1/2, 0)": [78, 78, 86, 86, 101, 101, 107, 107, 119, 119, 123, 123, 133, 133, 145, 145, 151, 151, 166, 166, 171, 171, 172, 172, 187, 187, 192, 192, 198, 198, 203, 203, 210, 210, 210, 210, 217, 217, 222, 222, 227, 227, 235, 235, 241, 241, 250, 250, 254, 254, 262, 262, 268, 268, 270, 270, 277, 277, 280, 280, 298, 298, 304, 304, 312, 312, 318, 318, 323, 323, 332, 332, 335, 335, 345, 345, 348, 348, 355, 355, 362, 362, 364, 364, 379, 379, 388, 388, 394, 394, 407, 407, 415, 415, 420, 420, 426, 426, 437, 437, 453, 453, 464, 464, 470, 470, 488, 488, 490, 490, 508, 508, 560, 560, 565, 565, 585, 585, 595, 595, 602, 602, 620, 620, 650, 650, 653, 653, 686, 686, 699, 699, 811, 811, 830, 830, 840, 840, 844, 844, 883, 883, 887, 887], "q = (0, 1/2, 1/2)": [81, 81, 83, 83, 102, 102, 105, 105, 119, 119, 123, 123, 136, 136, 140, 140, 157, 157, 166, 166, 169, 169, 172, 172, 187, 187, 192, 192, 200, 200, 201, 201, 210, 210, 210, 210, 214, 214, 226, 226, 229, 229, 229, 229, 247, 247, 248, 248, 254, 254, 255, 255, 270, 270, 273, 273, 280, 280, 281, 281, 297, 297, 300, 300, 316, 316, 317, 317, 326, 326, 331, 331, 335, 335, 342, 342, 352, 352, 353, 353, 359, 359, 363, 363, 380, 380, 390, 390, 397, 397, 409, 409, 413, 413, 418, 418, 429, 429, 433, 433, 456, 456, 461, 461, 475, 475, 480, 480, 495, 495, 509, 509, 561, 561, 565, 565, 586, 586, 587, 587, 613, 613, 615, 615, 651, 651, 651, 651, 691, 691, 694, 694, 812, 812, 829, 829, 840, 840, 843, 843, 884, 884, 886, 886]}, "dispersion_cm-1": {"(ζ, 0, 0)": {"ζ = 0": [0, 0, 0, 61, 63, 74, 82, 83, 97, 115, 127, 132, 133, 138, 144, 149, 155, "…", 860, 889, 891, 902, 910], "ζ = 1/4*": [35, 42, 63, 72, 74, 77, 83, 85, 104, 111, 120, 126, 138, 142, 143, "…", 859, 892, 893, 904, 911], "ζ = 1/2": [57, 73, 75, 77, 78, 80, 87, 101, 111, 118, 125, 125, 131, 137, 138, "…", 858, 895, 895, 907, 912]}, "(0, ζ, 0)": {"ζ = 0": [0, 0, 0, 61, 63, 74, 80, 82, 97, 115, 127, 129, 133, 138, 144, 149, 156, "…", 864, 889, 893, 900, 902], "ζ = 1/4": [57, 61, 72, 76, 84, 87, 89, 97, 98, 115, 123, 130, 131, 150, 151, "…", 857, 885, 887, 894, 895], "ζ = 1/2": [78, 78, 86, 86, 101, 101, 107, 107, 119, 119, 123, 123, 133, 133, 145, 145, 151, 151, 166, 166, 171, 171, 172, 172, 187, 187, 193, 193, 199, 199, "…", 830, 830, 840, 840, 844, 844, 883, 883, 887, 887]}, "(0, 0, ζ)": {"ζ = 0": [0, 0, 0, 61, 63, 74, 82, 86, 97, 115, 127, 130, 133, 138, 144, 149, 155, "…", 862, 889, 891, 902, 902], "ζ = 1/4*": [19, 21, 33, 52, 56, 78, 82, 88, 97, 104, 125, 127, 138, 139, 146, "…", 862, 889, 891, 902, 902], "ζ = 1/2": [36, 36, 39, 39, 64, 64, 86, 86, 97, 97, 125, 125, 141, 141, 147, 147, 158, 158, 166, 166, 173, 173, 179, 179, 192, 192, 194, 194, 199, 199, "…", 818, 818, 843, 843, 861, 861, 890, 890, 902, 902]}}, "density_of_states": {"bin_width_cm-1": 50, "percent_of_modes": [0, 5, 6, 10, 13, 10, 10, 8, 7, 7, 2, 4, 5, 3, 1, 0, 5, 3, 1]}, "mean_frequency_cm-1": 378, "mean_frequency_by_element_cm-1": {"Li": 270, "Nb": 244, "O": 441}, "debye_temperature_of_the_mean_frequency_K": 725, "widest_gap_cm-1": 82, "branch_groups": [{"branches": 132, "range_cm-1": [0, 715], "kinetic_energy_percent": {"O": 64, "Nb": 27}}, {"branches": 8, "range_cm-1": [797, 866], "kinetic_energy_percent": {"O": 93}}, {"branches": 4, "range_cm-1": [883, 912], "kinetic_energy_percent": {"O": 92}}], "zero_point_energy_meV_per_atom": 70.3, "vibrational_free_energy_meV_per_atom": {"50 K": 70, "100 K": 69, "200 K": 61, "298 K": 46, "600 K": -35, "1000 K": -198}, "vibrational_entropy_J_per_K_mol_atoms": {"50 K": 0.9, "100 K": 3.8, "200 K": 11.3, "298 K": 18.0, "600 K": 32.7, "1000 K": 44.8}, "isochoric_heat_capacity_J_per_K_mol_atoms": {"50 K": 2.1, "100 K": 7.1, "200 K": 14.7, "298 K": 18.7, "600 K": 22.9, "1000 K": 24.2}, "isochoric_specific_heat_at_298_K_J_per_g_K": 0.542, "mean_on_site_force_constant_N_per_m": {"Li": 33, "Nb": 500, "O": 224}, "rms_displacement_along_one_axis_at_298_K_Å": {"Li": 0.145, "Nb": 0.068, "O": 0.081}, "rms_displacement_along_one_axis_at_0_K_Å": {"Li": 0.099, "Nb": 0.034, "O": 0.056}, "rms_displacement_by_axis_at_298_K_Å": {"Li": {"a": 0.159, "b": 0.12, "c": 0.145}, "Nb": {"a": 0.068, "b": 0.068, "c": 0.068}, "O": {"a": 0.082, "b": 0.08, "c": 0.082}}}, "structure": {"cell": {"a": 7.492, "b": 5.025, "c": 15.329, "beta": 107.31}, "sites": [["Li", "4e", 0.2393, 0.2425, 0.0793], ["Nb", "4e", 0.0189, 0.7416, 0.1649], ["Nb", "4e", 0.2516, 0.7452, 0.4258], ["Nb", "4e", 0.4912, 0.2333, 0.3314], ["O", "4e", 0.0003, 0.0625, 0.0986], ["O", "4e", 0.0851, 0.584, 0.7837], ["O", "4e", 0.1479, 0.0667, 0.451], ["O", "4e", 0.2364, 0.5973, 0.155], ["O", "4e", 0.279, 0.0813, 0.8451], ["O", "4e", 0.3527, 0.6031, 0.5395], ["O", "4e", 0.4143, 0.0678, 0.2177], ["O", "4e", 0.4613, 0.578, 0.8994]], "relaxed_in": "r²SCAN", "starting_structure": "a measured one from the Crystallography Open Database"}, "ground_state": {"method": "r²SCAN", "program": "dft", "energy_above_hull_meV_per_atom": 0, "magnetic_order": "none"}, "notes_on_the_results": {"notes": ["The zone's boundary is listed only where a wave doubles the cell. The softest mode there has 70% of its kinetic energy on Nb and 28% on O, and moves the atoms mostly along a."]}, "run_times": {"this_property": ["r²SCAN single point, 328 runs: from 17 s (48 atoms, 32 k-points) to 91 s (96 atoms, 16 k-points) on 16 vCPUs (AMD EPYC), summing to 4.8 h.", "r²SCAN single point, 145 runs (192 atoms): from 65 s to 2.3 min (both of those: 8 k-points) on 16 vCPUs, summing to 3.9 h.", "r²SCAN DFPT permittivity and Born charges with their ground state (48 atoms, 18 k-points, further k-points of its own for the field's response): 3.2 min on 4 vCPUs (Intel Xeon 6975P-C).", "phonopy, phonon spectrum and thermal properties from given force constants (48 atoms): 21 s on 4 vCPUs (AMD EPYC).", "phonopy, phonon density of states from given force constants (48 atoms): 7 s on 4 vCPUs (AMD EPYC).", "phonopy, phonon dispersion from given force constants (48 atoms): 3 s on 4 vCPUs (AMD EPYC).", "Together these used 139 vCPU-hours."]}}